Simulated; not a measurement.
{"formula": "C24H22N8O8Zn", "space_group": "P-1", "property": "band gap", "method": {"name": "HSE06, without phonons or spin–orbit coupling, but for the values that name the coupling", "program": "dft", "known_error": ""}, "notes": ["Coordinates of k are in the reciprocal axes of the conventional cell."], "structure": {"cell": {"a": 7.269, "b": 8.647, "c": 9.72, "alpha": 96.5, "beta": 103.41, "gamma": 93.52}, "sites": [["Zn", "1a", 0, 0, 0], ["C", "2i", 0.0657, 0.8746, 0.2828], ["C", "2i", 0.1003, 0.6956, 0.0992], ["C", "2i", 0.1172, 0.7718, 0.3812], ["C", "2i", 0.1539, 0.5858, 0.1898], ["C", "2i", 0.1635, 0.6233, 0.3351], ["C", "2i", 0.2222, 0.511, 0.4332], ["C", "2i", 0.3066, 0.4162, 0.6373], ["C", "2i", 0.3141, 0.304, 0.5214], ["C", "2i", 0.3535, 0.3854, 0.7781], ["C", "2i", 0.3693, 0.1558, 0.5457], ["C", "2i", 0.408, 0.2376, 0.8001], ["C", "2i", 0.4159, 0.1249, 0.6858], ["O", "2i", 0.131, 0.7987, 0.7398], ["O", "2i", 0.1952, 0.1738, 0.1385], ["O", "2i", 0.263, 0.9398, 0.9428], ["O", "2i", 0.4227, 0.7749, 0.8443], ["N", "2i", 0.0578, 0.8383, 0.1439], ["N", "2i", 0.2466, 0.5453, 0.577], ["N", "2i", 0.2612, 0.3665, 0.3958], ["N", "2i", 0.2728, 0.8381, 0.8421], ["H", "2i", 0.0294, 0.9908, 0.3146], ["H", "2i", 0.0911, 0.6698, -0.014], ["H", "2i", 0.1207, 0.8089, 0.4921], ["H", "2i", 0.1917, 0.4734, 0.1492], ["H", "2i", 0.2062, 0.2392, 0.2314], ["H", "2i", 0.2197, 0.6462, 0.6319], ["H", "2i", 0.3239, 0.1699, 0.1264], ["H", "2i", 0.3492, 0.4731, 0.866], ["H", "2i", 0.3755, 0.0693, 0.4576], ["H", "2i", 0.4471, 0.2075, 0.9076], ["H", "2i", 0.4625, 0.0118, 0.7091]], "relaxed_in": "r²SCAN+rVV10", "starting_structure": "a measured one from the Crystallography Open Database"}, "values": {"band_gap_eV": 3.15, "gap_type": "direct", "valence_top_at": "zone-boundary point k = (0.5, 0, −0.5)", "conduction_bottom_at": "zone-boundary point k = (0.5, 0, −0.5)", "least_direct_gap_eV": 3.15, "band_gap_with_spin_orbit_eV": 3.15}, "ground_state": {"method": "r²SCAN+rVV10", "program": "dft", "energy_above_hull_meV_per_atom": 301, "band_gap_eV": 2.53, "magnetic_order": "none"}, "notes_on_the_results": {"notes": ["The valence bands are as high at the zone-boundary point k = (0.5, 0, 0), to within 0.01 eV.", "Spin–orbit coupling doesn't change the gap in r²SCAN on this structure, and so is taken not to change HSE06's.", "The remaining notes are on the crystal's structure and ground state.", "Its volume ends 5% smaller than in the measured structure from which it began. The calculation leaves out thermal and zero-point expansion."]}, "run_times": {"this_property": ["HSE06 single point with band energies (63 atoms, 18 k-points, bands at 6 k-points): 21 s on 32 vCPUs (AMD EPYC).", "r²SCAN single point, 2 runs (63 atoms): 8 s (18 k-points) and 26 s (72 k-points) on 16 vCPUs.", "r²SCAN single point with band energies, 2 runs (63 atoms, 18 k-points): 13 s (bands at 29 k-points) and 26 s (bands at 81 k-points) on 16 vCPUs (AMD EPYC).", "r²SCAN+SOC single point with band energies (63 atoms, 18 k-points, with a search for the band edges over many further k-points): 28 s on 16 vCPUs (AMD EPYC).", "Together these used 38 vCPU-minutes.", "Of these, the runs added for a study of the band edges with spin–orbit coupling (methods run: r²SCAN, r²SCAN+SOC) used 27 vCPU-minutes.", "A calculation may also rest on runs that weren't added for it."]}}